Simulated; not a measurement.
{"formula": "CaCuSi3", "space_group": "I4mm", "property": "relaxed structure and formation energy", "method": {"name": "r²SCAN", "program": "dft", "known_error": "On alloys and other crystals with few anions or none in our tests, it missed measured formation enthalpies by 0.05 eV per atom and volumes by 1.5% on average. Its competing phases and elements may have used any of our builds. Put on one zero, their energies agreed within 0.13 meV per atom in nine of ten, but about one magnetic run in fifty ended in another state."}, "notes": ["A learned potential took the relaxation's first steps, and DFT finished it. No distortion of lower symmetry was looked for, except any that an order of spins or orbitals brings, so the crystal may be unstable against one.", "The hull is built from a list of measured and predicted phases of these elements, in the same method. Most of those were relaxed by a learned potential and then loosely by DFT, which in a few left the potential's cell as it was.", "In our tests the cohesive energies of 22 transition metals missed by 0.4 eV per atom on average, and a compound carries its elements' errors in proportion.", "The states at the Fermi level are averaged over about 0.1 eV.", "A label such as Si1 counts that element's sites, in the structure's order.", "The formation energy is relative to fcc Ca, fcc Cu and diamond Si.", "Our list of phases has no other structure of this formula, so none was compared."], "structure": {"cell": {"a": 4.162, "c": 9.708}, "sites": [["Ca", "2a", 0, 0, 0], ["Cu", "2a", 0, 0, 0.3685], ["Si", "2a", 0, 0, 0.6095], ["Si", "4b", 0, 0.5, 0.2479]], "relaxed_in": "r²SCAN", "before_relaxation": {"source": "a calculated one from the Open Quantum Materials Database", "space_group": "I4mm", "cell": {"a": 4.171, "c": 9.77}, "sites": [["Ca", "2a", 0, 0, 0], ["Cu", "2a", 0, 0, 0.3701], ["Si", "2a", 0, 0, 0.6093], ["Si", "4b", 0, 0.5, 0.2475]]}}, "values": {"formation_energy_eV_per_atom": -0.271, "energy_above_hull_meV_per_atom": 100, "cohesive_energy_eV_per_atom": 4.27, "band_gap_eV": 0.0, "states_at_fermi_level_per_eV_per_atom": 0.18, "unenhanced_sommerfeld_coefficient_mJ_per_K2_per_mol_of_atoms": 0.42, "density_g_per_cm3": 3.71, "volume_Å3_per_atom": 16.82, "magnetic_order": "none", "dimensions_of_bonding": 3, "is_polar": true, "nearest_neighbours_Å": {"Cu–Si": 2.34, "Ca–Si": 3.13}, "neighbours": {"Ca": "12 Si (4 at 3.13, 4 at 3.18 and 4 at 3.21 Å) and 4 Cu at 3.21 Å [1 more Si at 3.79 Å]", "Cu": "5 Si (1 at 2.34 and 4 at 2.39 Å) and 4 Ca at 3.21 Å", "Si1": "1 Cu at 2.34 Å, 4 Si at 2.48 Å and 4 Ca at 3.13 Å", "Si2": "2 Cu at 2.39 Å, 2 Si at 2.48 Å and 4 Ca (2 at 3.18 and 2 at 3.21 Å) [4 more Si at 2.94 Å]"}, "lowest_mixture_of_other_formulas": [{"formula": "Ca2CuSi3", "space_group": "Fmmm", "share_of_atoms": 0.4, "formation_energy_eV_per_atom": -0.568, "structure_is_by_analogy": true}, {"formula": "CaCu2Si2", "space_group": "I4/mmm", "share_of_atoms": 0.333, "formation_energy_eV_per_atom": -0.432, "structure_is_from": "the Materials Project"}, {"formula": "Si", "share_of_atoms": 0.267}], "energy_above_that_mixture_meV_per_atom": 100}, "notes_on_the_results": {"notes": ["No moments survive from a start with parallel spins."]}, "run_times": {"relaxation_and_ground_state": ["The learned potential PET-MAD, first guess at the structure, which DFT may not use (5 atoms): 11 s on 4 vCPUs (Intel Xeon).", "r²SCAN single point, 4 runs (5 atoms): from 7 s (400 k-points, light settings) to 11 s (1,125 k-points) on 4 vCPUs (AMD EPYC), summing to 36 s.", "r²SCAN relaxation (5 atoms, 512 k-points, 6 steps): 15 s on 4 vCPUs (AMD EPYC).", "r²SCAN single point with band energies (5 atoms, 512 k-points, bands at 284 k-points): 22 s on 4 vCPUs (AMD EPYC).", "Together these used 5.6 vCPU-minutes."]}}